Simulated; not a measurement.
{"material": "amorphous Zn₆₀In₂₄W₁₆ oxide", "nominal_atomic_percent": {"In": 9.84, "O": 59.02, "W": 6.56, "Zn": 24.59}, "how_its_cells_were_made": "The learned potential PET-MAD-S 1.6 cooled 6 melts of about 102 atoms (starting temperature 2700 to 3300 K) at 59 to 72 K/ps, with its pressure corrected to DFT's, to 45% of their starting temperature, and then to 300 K in a few ps. VASP, in r²SCAN+rVV10 without spin, then relaxed each glass's atoms and volume at 0 K. Springs kept the hot anions from pairing. So fast a quench leaves more disorder than a real glass has, and the composition may really crystallise or unmix.", "cell": "Number 1 of 6. One cell's values scatter about the glass's.", "atoms_in_the_cell": {"In": 10, "O": 61, "W": 7, "Zn": 25}, "structure": {"method": "A learned potential's quench, last relaxed in r²SCAN+rVV10 by our DFT code.", "cubic_cell_side_angstrom": 10.836, "positions_angstrom": {"In": [[5.97, 5.04, 7.6], [3.34, 8.14, 6.96], [4.65, 0.16, 6.68], [10.5, 8.82, 6.65], [3.15, 4.82, 2.41], [10.65, 4.45, 3.33], [10.66, 3.26, 8.01], [8.58, 6.72, 9.08], [3.09, 5.41, 9.75], [8.93, 7.24, 3.69]], "O": [[0.12, 0.41, 1.82], [1.91, 1.44, 0.2], [5.28, 7.2, 7.56], [7.75, 6.17, 7.17], [4.05, 7.3, 10.22], [6.49, 6.45, 9.93], [10.7, 6.57, 2.82], [0.79, 1.81, 6.88], [9.02, 6.82, 0.28], [0.7, 7.31, 5.51], [4.41, 4.27, 8.71], [2.81, 9.85, 0.17], [3.68, 3.37, 3.98], [8.68, 8.16, 5.67], [6.62, 3.17, 3.18], [1.68, 9.51, 7.0], [8.85, 5.16, 4.33], [4.14, 9.42, 5.33], [2.61, 4.1, 6.45], [3.8, 3.96, 0.55], [8.95, 2.83, 6.63], [3.33, 1.03, 8.14], [4.57, 9.04, 2.52], [3.26, 6.64, 5.51], [0.35, 10.74, 9.56], [1.62, 5.16, 4.27], [10.24, 7.72, 8.37], [7.25, 8.43, 8.45], [5.33, 0.54, 3.8], [7.7, 1.22, 1.02], [10.45, 10.49, 5.11], [0.42, 2.58, 4.25], [4.49, 9.41, 8.46], [6.02, 4.48, 5.6], [8.83, 9.05, 2.72], [9.48, 10.53, 7.59], [8.73, 1.47, 3.54], [4.97, 1.42, 10.67], [0.44, 8.85, 0.74], [8.79, 9.96, 10.47], [6.0, 9.24, 10.71], [9.67, 4.83, 9.09], [1.62, 3.61, 9.08], [7.22, 6.63, 2.62], [6.93, 3.55, 8.74], [2.1, 9.42, 3.6], [4.86, 5.69, 3.18], [6.52, 9.77, 6.4], [9.41, 3.53, 1.84], [9.59, 2.02, 9.55], [2.17, 6.44, 7.85], [3.02, 0.79, 5.19], [1.34, 3.69, 1.94], [6.17, 7.41, 5.05], [0.01, 4.98, 6.63], [7.16, 3.87, 0.63], [3.02, 0.81, 2.53], [1.24, 5.74, 10.57], [2.46, 6.85, 2.03], [7.26, 0.69, 8.86], [5.64, 1.87, 6.38]], "W": [[7.01, 8.08, 6.45], [5.6, 8.04, 9.44], [8.0, 2.48, 2.24], [8.99, 0.31, 9.16], [1.08, 10.56, 0.38], [3.87, 10.37, 3.66], [1.62, 5.68, 6.03]], "Zn": [[6.77, 5.08, 3.84], [9.18, 8.6, 0.93], [2.22, 2.6, 5.14], [7.22, 2.23, 7.32], [3.37, 8.22, 1.1], [8.43, 3.67, 10.01], [1.51, 10.44, 5.18], [1.25, 1.82, 2.66], [0.57, 6.88, 1.06], [9.72, 10.57, 3.31], [0.44, 6.25, 8.91], [6.48, 0.25, 10.8], [7.46, 5.78, 0.91], [4.29, 5.07, 4.99], [1.28, 3.48, 0.07], [10.08, 1.59, 5.54], [8.8, 4.78, 6.21], [3.12, 2.93, 7.99], [1.53, 7.56, 3.64], [5.32, 2.47, 4.57], [5.55, 3.38, 10.27], [3.64, 2.02, 1.1], [5.5, 7.49, 3.15], [1.48, 0.38, 7.92], [3.87, 0.1, 9.73]]}}, "density": {"method": "The volume that VASP's r²SCAN+rVV10 gave after the learned potential's quench.", "known_error": "It was 4% from the measured density (root mean square) in 45 oxide glasses and dense films.", "g_per_cm3": 6.58}, "thermal_conductivity": {"method": "Calculated by the harmonic theory of Allen and Feldman, in r²SCAN+rVV10 without spin, by our plane-wave PAW DFT code. That relaxed the cell's atoms again at its volume, to 0.003 eV/Å, and found its force constants by perturbation theory, at 500 eV and Γ. They were interpolated to 4×4×4 wavevectors, with the long-ranged forces of the Born charges. A mode's diffusivity sums its couplings to the others by the heat flux, and we gave that sum's delta function a Gaussian's standard deviation of 0.94 meV, which is four spacings of the lower half of the modes. The modes have Bose–Einstein statistics, and the structure is frozen at every temperature. Anharmonicity, the long free paths of sound waves, any electrons' heat and a film's interfaces are left out.", "known_error": "It usually reads low, and it failed its check on films. For about 55 bulk oxide glasses at room temperature, it gave a median 0.8 of the measured value, and 0.65 to 1.1 for eight in ten. About a quarter of those were measured as diffusivities, which we multiplied by our own heat capacities. For 19 oxide and nitride films the median was 0.8 too, but that range was 0.5 to 1.6, and it predicted the changes between one laboratory's films no better than assuming none. In–Zn and In–Ga–Zn oxides read 0.45 to 0.75, and no oxide of Hf or Zr could be checked. Other temperatures are nearly unchecked, and the cold values can be much lower still, as Si₃N₄'s was at 100 K.", "at_300_k_w_per_m_k": 0.73, "along_x_y_and_z_at_300_k_w_per_m_k": [0.713, 0.75, 0.725], "by_temperature_w_per_m_k": {"100 K": 0.423, "150 K": 0.548, "200 K": 0.632, "250 K": 0.69, "300 K": 0.73, "400 K": 0.778, "500 K": 0.805, "600 K": 0.82}}, "dielectric_response": {"method": "Perturbation theory in r²SCAN+rVV10 by our DFT code, on a shifted 2×2×2 mesh, with the ions' part from the harmonic modes at Γ. One soft mode can dominate that part in a cell.", "known_error": "These weren't themselves checked against measurements. In 356 oxide cells both constants were a median 2% above those of a method in VASP, whose static constant erred by about 25% against measured oxides. That one was 1.6 to 1.8 times too high for five of nine films with much La or Zr, and only 0.4 to 0.6 of the four highest measured constants, those of Nb₂O₅, SrTa₂O₆, LaLuO₃ and a bismuth borate.", "electronic_dielectric_constant": 4.38, "static_dielectric_constant": 17.6, "mean_born_charges_e": {"In": 3.36, "O": -2.14, "W": 5.88, "Zn": 2.24}}, "run_times": ["r²SCAN+rVV10 relaxation, perturbation theory with a field and Allen–Feldman sums in our DFT code (103 atoms): 696 s on 16 vCPUs (AMD EPYC)."]}